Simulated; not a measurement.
{"formula": "Ag2NiF6", "space_group": "P4_2/mnm", "property": "band gap", "method": {"name": "HSE06, without phonons or spin–orbit coupling", "program": "dft", "known_error": "In our tests on 44 magnetic insulators of 3d metals, HSE06 missed the measured gap, mostly an edge of absorption, by 0.7 eV on average, and was usually too wide."}, "notes": ["The least direct gap is taken within one spin.", "HSE06 can hold up moments and open a false gap in a compound that is really a metal, as many with one d electron or a mixed valence are.", "The remaining notes are on the crystal's structure and ground state.", "r²SCAN+U can choose the wrong magnetic order, or give one to a crystal that really has none."], "caution": "The crystal's structure or ground state is in some doubt; see the notes after the results.", "structure": {"cell": {"a": 4.803, "c": 10.381}, "sites": [["Ag", "4e", 0, 0, 0.3365], ["Ni", "2a", 0, 0, 0], ["F", "4f", 0.2819, 0.2819, 0], ["F", "8j", 0.3067, 0.3067, 0.3503]], "relaxed_in": "r²SCAN+U (U = 2.4 eV on Ni)", "starting_structure": "a calculated one from the Alexandria database"}, "values": {"band_gap_eV": 1.37, "gap_type": "indirect", "valence_top_at": "R", "conduction_bottom_at": "Γ", "least_direct_gap_eV": 1.64, "least_direct_gap_at": "Γ", "sizes_of_the_largest_moments_within_atomic_spheres_μB": {"Ni": 1.69, "Ag": 0.62}}, "ground_state": {"method": "r²SCAN+U", "program": "dft", "energy_above_hull_meV_per_atom": 50, "band_gap_eV": 0.0, "magnetic_order": "ferrimagnetic", "kind_of_order_is_decided_in_this_method": false}, "notes_on_the_results": {"notes": ["Both edges belong to the spin of the negative moments.", "The structure was relaxed as a metal's, since r²SCAN+U leaves it no gap.", "The remaining notes are on the crystal's structure and ground state.", "The crystal comes out as a metal with its U, which suits insulators: a U favours moments, and an order of charges or orbitals that would open a gap can be missed."]}, "run_times": {"this_property": ["HSE06 single point with band energies, 2 runs (18 atoms, 64 k-points, spin-polarised): 95 s (bands at 3 k-points) and 97 s (bands at 4 k-points) on 16 vCPUs (AMD EPYC)."]}}